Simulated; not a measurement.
{"formula": "Ti5Ru4Au", "space_group": "P4/mmm", "property": "electric field gradients and quadrupole couplings", "method": {"name": "r²SCAN", "program": "dft", "known_error": "These runs use's own PAW data, which differ from the ground state's."}, "notes": ["The gradients are for atoms at rest. Vzz is the tensor's principal value of largest size. A coupling is the size of eQVzz/h, for the isotope's tabulated quadrupole moment Q (Stone, IAEA, INDC(NDS)-0833, 2021). A site's number counts its element's sites in the structure's order.", "Spin–orbit coupling is left out, which can move the gradients at and beside Au. In our tests it moved some heavy elements' by next to nothing, and Bi's in Bi₂Se₃ by over half."], "structure": {"cell": {"a": 3.058, "c": 16.003}, "sites": [["Ti", "1a", 0, 0, 0], ["Ti", "2g", 0, 0, 0.1919], ["Ti", "2g", 0, 0, 0.3839], ["Ru", "2h", 0.5, 0.5, 0.0959], ["Ru", "2h", 0.5, 0.5, 0.2888], ["Au", "1d", 0.5, 0.5, 0.5]], "relaxed_in": "r²SCAN", "starting_structure": "a calculated one from the Alexandria database"}, "values": {"sites": {"Ti1": {"Vzz_1e21_V_per_m2": -0.08, "asymmetry": 0.0, "isotope": "49Ti", "quadrupole_coupling_size_MHz": 0.49, "highest_NQR_line_MHz": 0.105}, "Ti2": {"Vzz_1e21_V_per_m2": -0.21, "asymmetry": 0.0, "isotope": "49Ti", "quadrupole_coupling_size_MHz": 1.27, "highest_NQR_line_MHz": 0.272}, "Ti3": {"Vzz_1e21_V_per_m2": 0.66, "asymmetry": 0.0, "isotope": "49Ti", "quadrupole_coupling_size_MHz": 3.95, "highest_NQR_line_MHz": 0.847}, "Ru1": {"Vzz_1e21_V_per_m2": 0.66, "asymmetry": 0.0, "isotope": "101Ru", "quadrupole_coupling_size_MHz": 7.36, "highest_NQR_line_MHz": 2.21}, "Ru2": {"Vzz_1e21_V_per_m2": 1.31, "asymmetry": 0.0, "isotope": "101Ru", "quadrupole_coupling_size_MHz": 14.6, "highest_NQR_line_MHz": 4.37}, "Au": {"Vzz_1e21_V_per_m2": -3.72, "asymmetry": 0.0, "Vzz_axis": "along c", "isotope": "197Au", "quadrupole_coupling_size_MHz": 49.1, "highest_NQR_line_MHz": 24.6}}}, "ground_state": {"method": "r²SCAN", "program": "dft", "energy_above_hull_meV_per_atom": 47, "magnetic_order": "none"}, "notes_on_the_results": {"notes": ["By Löwdin's projections in the DFT code, Au's d orbitals hold 9.59 electrons, and dxy + dx²−y² − (dxz + dyz)/2 − dz² is 0.00, with z along the axis of Vzz. These counts move charge from anions to cations, so they compare only between sites with like neighbours, and to about 0.03 electron. A positive imbalance makes Vzz more positive, but uneven p orbitals, which aren't counted, often outweigh it.", "The gradient at Au is less sure than the known error says. Those of linear gold(I) were 11 to 38% too small, and those of square-planar gold(III) up to 1.9 mm/s off, most of all where the measured one is near zero.", "At Ti1, Ti2, Ti3, Ru1 and Ru2, a coarser mesh of k-points may change the gradient by up to a quarter, or by 0.04 × 10²¹ V/m² where it is small."]}, "run_times": {"this_property": ["r²SCAN single point with electric field gradients (10 atoms, 2,646 k-points): 2.4 min on 4 vCPUs (Intel Xeon).", "r²SCAN single point with electric field gradients on a coarser k-mesh as a check (10 atoms, 1,350 k-points): 68 s on 4 vCPUs (Intel Xeon).", "r²SCAN single point (10 atoms, 576 k-points): 29 s on 4 vCPUs (AMD EPYC).", "Together these used 16 vCPU-minutes."]}}